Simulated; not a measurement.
{"formula": "CuInSiTe4", "space_group": "I-4", "property": "surface energy and band edges", "of": {"face": "(1 0 0)", "termination": "half a plane of Te, with half a plane of Te at 0.21 Å and CuInSi at 1.66 Å beneath it as cut"}, "method": {"name": "r²SCAN+rVV10 on a slab, with HSE06 for the band edges that are marked so", "program": "dft", "known_error": "In our tests on ten faces, ionisation energies were on average 0.4 eV off in HSE06 and 0.8 in r²SCAN, and up to 1.1 and 1.7 too low (MgO), and seven faces' affinities 0.3 and 0.4 eV off on average, and up to 0.9 and 1.2; the surface energy is untested."}, "notes": ["The band edges are the crystal's own, and leave out the face's states in the gap.", "The cut isn't flat, but goes round some atoms.", "The cut breaks 2.9 Cu–Te (2.57 Å) and 2.9 In–Te (2.81 Å) bonds per nm², for the two new faces together.", "The slab is bare and stoichiometric. A learned potential (PET-OMat) chose its cut and starting positions, from which r²SCAN+rVV10 relaxed it, with its middle held. A reconstruction may have been missed.", "The remaining notes are on the crystal's structure and ground state.", "r²SCAN+rVV10 puts Cu's and Ag's filled d levels too high, so such a compound's gap is typically 0.6 to 1.1 eV too narrow, and can close.", "With spin–orbit coupling a gap in r²SCAN+rVV10 is usually too narrow, so it needn't be nearer the real one than the gap without."], "structure": {"cell": {"a": 6.192, "c": 11.266}, "sites": [["Cu", "2a", 0, 0, 0], ["In", "2b", 0, 0, 0.5], ["Si", "2c", 0, 0.5, 0.25], ["Te", "8g", 0.2335, 0.2324, 0.1383]], "relaxed_in": "r²SCAN+rVV10", "starting_structure": "a calculated one, made by putting other elements into a structure from the Materials Project or the Crystallography Open Database and relaxing it with the learned potential PET-OMat", "slab": {"atoms": 42, "thickness_A": 18.6, "surface_cell": {"a": 6.19, "b": 11.27, "gamma": 90.0}}}, "values": {"surface_energy_J_per_m2": 0.5, "ionisation_energy_eV": 5.41, "electron_affinity_eV": 4.17, "ionisation_energy_hse06_eV": 5.77, "electron_affinity_hse06_eV": 4.02, "gap_at_face_eV": 1.03, "filled_surface_states_above_valence_top_eV": 0.21, "tensile_surface_stress_averaged_over_directions_N_per_m": -0.1, "outer_atoms_move_out_from_slab_middle_A": {"Te": 0.03}}, "ground_state": {"method": "r²SCAN+rVV10", "program": "dft", "energy_above_hull_meV_per_atom": 18, "magnetic_order": "none"}, "notes_on_the_results": {"notes": ["The values leave out spin–orbit coupling, which takes the crystal's gap from 1.24 to 1.04 eV, and can move both band edges."]}, "run_times": {"this_property": ["The learned potential PET-OMat, first guess at the structure, which DFT may not use (7 atoms): 9 s on 4 vCPUs (Intel Xeon).", "The learned potential PET-OMat, screening and relaxations of candidate slabs, 4 runs (at most 128 atoms): from 42 s (1 face) to 3.5 min (13 faces) on 16 vCPUs (AMD EPYC), summing to 6.3 min.", "r²SCAN+rVV10 single point, 26 runs: from 8 s (14 atoms, 40 k-points) to 3.5 min (56 atoms, 45 k-points, cell with vacuum) on 16 vCPUs, summing to 30 min.", "r²SCAN+rVV10 single point, 10 runs: from 5 s (7 atoms, 64 k-points) to 1.9 min (7 atoms, 864 k-points) on 4 vCPUs, summing to 6.6 min.", "r²SCAN+rVV10 relaxation in a fixed cell, 10 runs (cell with vacuum): from 26 s (21 atoms, 9 k-points, 5 steps) to 3.3 min (56 atoms, 8 k-points, 7 steps) on 16 vCPUs, summing to 15 min.", "r²SCAN+rVV10 single point with band energies, 5 runs (cell with vacuum): from 47 s (28 atoms, 16 k-points, bands at 20 k-points) to 2.9 min (56 atoms, 8 k-points, bands at 17 k-points) on 16 vCPUs (Intel Xeon), summing to 11 min.", "r²SCAN+rVV10 single point with band energies, 2 runs (7 atoms, bands at 1 k-point): 6 s (32 k-points) and 7 s (75 k-points) on 4 vCPUs (Intel Xeon).", "HSE06 single point with band energies (7 atoms, 75 k-points, bands at 6 k-points): 20 s on 16 vCPUs (Intel Xeon).", "HSE06 single point, 5 runs (cell with vacuum): from 27 s (21 atoms, 4 k-points) to 6.1 min (42 atoms, 6 k-points) on 16 vCPUs (Intel Xeon), summing to 13 min.", "Together these used 21 vCPU-hours.", "These runs were for 6 cuts of its faces together."]}}